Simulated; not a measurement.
{"formula": "C11H13NO", "space_group": "P2_1", "property": "effective masses", "method": {"name": "r²SCAN+rVV10 without spin–orbit coupling or phonons, as the bare bands' conductivity masses, averaged over each edge's carriers at 300 K", "program": "The DFT code and BoltzTraP2 26.3.1"}, "notes": ["A carrier's mass is the harmonic mean over directions.", "The distance to the next band is the least at one k-point, among the states within 0.1 eV of the edge.", "Coordinates of k are in the reciprocal axes of the conventional cell.", "The remaining notes are on the crystal's structure and ground state.", "In a crystal of molecules, the gap in r²SCAN+rVV10 was typically 35 to 45% narrower than by G₀W₀ in our tests."], "values": {"electron_mass_mₑ": 8.4, "electron_masses_by_direction_mₑ": {"along b": 4.5, "at 12° from a": 9.1, "at 12° from the normal to the ab plane": 41}, "electron_density_of_states_mass_mₑ": 11, "effective_density_of_conduction_states_at_300_K_per_cm3": 9.2e+20, "conduction_bottom_at": "near k = (0.48, 0.36, −0.52)", "distance_to_the_next_conduction_band_eV": 0.0, "hole_mass_mₑ": 6.0, "hole_masses_by_direction_mₑ": {"normal to the bc plane": 3.2, "along b": 6.2, "along c": 36}, "hole_density_of_states_mass_mₑ": 5.5, "effective_density_of_valence_states_at_300_K_per_cm3": 3.2e+20, "valence_top_at": "zone-boundary point k = (0, 0, 0.5)", "distance_to_the_next_valence_band_eV": 0.09}, "structure": {"cell": {"a": 7.729, "b": 6.035, "c": 9.52, "beta": 93.42}, "sites": [["C", "2a", 0.0679, 0, 0.2102], ["C", "2a", 0.1203, 0.8694, 0.1014], ["C", "2a", 0.1338, 0.9507, 0.3456], ["C", "2a", 0.1856, 0.0144, 0.7266], ["C", "2a", 0.1954, 0.9393, 0.5791], ["C", "2a", 0.2373, 0.6926, 0.1267], ["C", "2a", 0.2471, 0.7697, 0.3741], ["C", "2a", 0.2838, 0.7639, 0.5236], ["C", "2a", 0.301, 0.6391, 0.2623], ["C", "2a", 0.3941, 0.399, 0.0262], ["C", "2a", 0.3985, 0.6022, 0.6021], ["H", "2a", 0.0232, 0.6339, 0.8105], ["H", "2a", 0.0128, 0.1658, 0.4851], ["H", "2a", 0.0512, 0.0399, 0.7529], ["H", "2a", 0.0708, 0.9013, -0.0055], ["H", "2a", 0.2448, 0.893, 0.7991], ["H", "2a", 0.2522, 0.1729, 0.7444], ["H", "2a", 0.3354, 0.2668, 0.0862], ["H", "2a", 0.3692, 0.4321, 0.5685], ["H", "2a", 0.3889, 0.5014, 0.2828], ["H", "2a", 0.3841, 0.6113, 0.7154], ["H", "2a", 0.4174, 0.3403, 0.9209], ["H", "2a", 0.4645, 0.1295, 0.4158], ["H", "2a", 0.5179, 0.4477, 0.0787], ["O", "2a", 0.2809, 0.5833, 0.0079], ["N", "2a", 0.1073, 0.0532, 0.4715]], "relaxed_in": "r²SCAN+rVV10", "starting_structure": "a measured one from the Crystallography Open Database"}, "ground_state": {"method": "r²SCAN+rVV10", "program": "dft", "energy_above_hull_meV_per_atom": 147, "magnetic_order": "none"}, "notes_on_the_results": {"notes": ["The remaining notes are on the crystal's structure and ground state.", "Its volume ends 5% smaller than in the measured structure from which it began. The calculation leaves out thermal and zero-point expansion."], "on_the_method": {"known_error": "We have no test on crystals of molecules or on bands as narrow as its electrons' and holes', whose masses depend strongly on the functional, and whose real carriers often hop as small polarons."}}, "run_times": {"this_property": ["r²SCAN+rVV10 single point with band energies, 7 runs (52 atoms, 24 k-points): from 11 s (bands at 1 k-point) to 68 s (bands at 320 k-points) on 16 vCPUs (Intel Xeon), summing to 5.1 min.", "BoltzTraP2, band interpolation and Boltzmann transport (52 atoms, 6 bands, 757 irreducible k-points): 19 s on 4 vCPUs (AMD EPYC).", "Together these used 83 vCPU-minutes."]}}